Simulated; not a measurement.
{"formula": "K4SrSi3O9", "space_group": "Ama2", "property": "electric field gradients and quadrupole couplings", "method": {"name": "r²SCAN", "program": "dft", "known_error": "In our tests on 74 crystals, 83 quadrupole couplings of various elements lay typically 10% from the measured ones, and within 25% four times in five, though small ones can be far off."}, "notes": ["The gradients are for atoms at rest. Vzz is the tensor's principal value of largest size. A coupling is the size of eQVzz/h, for the isotope's tabulated quadrupole moment Q (Stone, IAEA, INDC(NDS)-0833, 2021). A site's number counts its element's sites in the structure's order.", "The remaining notes are on the crystal's structure and ground state.", "The gap in r²SCAN is typically 20 to 30% too narrow, by our tests."], "caution": "Some of these results are doubtful; see the notes after them.", "structure": {"cell": {"a": 10.999, "b": 7.945, "c": 11.919}, "sites": [["K", "4a", 0, 0, 0], ["K", "4a", 0, 0, 0.4441], ["K", "4b", 0.25, 0.0539, 0.6566], ["K", "4b", 0.25, 0.2234, 0.9491], ["Sr", "4b", 0.25, 0.4901, 0.7099], ["Si", "4b", 0.25, 0.2758, 0.4089], ["Si", "8c", 0.0311, 0.3057, 0.2305], ["O", "4a", 0, 0, 0.6847], ["O", "4b", 0.25, 0.074, 0.4192], ["O", "4b", 0.25, 0.378, 0.524], ["O", "8c", 0.0903, 0.2802, 0.778], ["O", "8c", 0.1027, 0.2134, 0.1314], ["O", "8c", 0.1289, 0.3385, 0.3362]], "relaxed_in": "r²SCAN", "starting_structure": "a calculated one from the Materials Project"}, "values": {"sites": {"K1": {"Vzz_1e21_V_per_m2": -0.86, "asymmetry": 0.87, "Vzz_axis": "along c", "isotope": "39K", "quadrupole_coupling_size_MHz": 1.26, "highest_NQR_line_MHz": 0.703}, "K2": {"Vzz_1e21_V_per_m2": 1.91, "asymmetry": 0.12, "Vzz_axis": "along b", "isotope": "39K", "quadrupole_coupling_size_MHz": 2.78, "highest_NQR_line_MHz": 1.39}, "K3": {"Vzz_1e21_V_per_m2": -0.86, "asymmetry": 0.5, "Vzz_axis": "along a (towards a neighbouring O)", "isotope": "39K", "quadrupole_coupling_size_MHz": 1.26, "highest_NQR_line_MHz": 0.655}, "K4": {"Vzz_1e21_V_per_m2": -3.23, "asymmetry": 0.29, "Vzz_axis": "at 39° to its shortest bond (to O)", "isotope": "39K", "quadrupole_coupling_size_MHz": 4.71, "highest_NQR_line_MHz": 2.39}, "Sr": {"Vzz_1e21_V_per_m2": -4.94, "asymmetry": 0.29, "isotope": "87Sr", "quadrupole_coupling_size_MHz": 36.4, "highest_NQR_line_MHz": 6.03}, "Si1": {"Vzz_1e21_V_per_m2": -4.22, "asymmetry": 0.63}, "Si2": {"Vzz_1e21_V_per_m2": -4.76, "asymmetry": 0.63}, "O1": {"Vzz_1e21_V_per_m2": 8.0, "asymmetry": 0.26, "isotope": "17O", "quadrupole_coupling_size_MHz": 4.95, "highest_NQR_line_MHz": 1.47}, "O2": {"Vzz_1e21_V_per_m2": 4.02, "asymmetry": 0.03, "isotope": "17O", "quadrupole_coupling_size_MHz": 2.49, "highest_NQR_line_MHz": 0.747}, "O3": {"Vzz_1e21_V_per_m2": 3.38, "asymmetry": 0.03, "isotope": "17O", "quadrupole_coupling_size_MHz": 2.09, "highest_NQR_line_MHz": 0.627}, "O4": {"Vzz_1e21_V_per_m2": 3.94, "asymmetry": 0.1, "isotope": "17O", "quadrupole_coupling_size_MHz": 2.44, "highest_NQR_line_MHz": 0.73}, "O5": {"Vzz_1e21_V_per_m2": 3.8, "asymmetry": 0.5, "isotope": "17O", "quadrupole_coupling_size_MHz": 2.35, "highest_NQR_line_MHz": 0.676}, "O6": {"Vzz_1e21_V_per_m2": 8.39, "asymmetry": 0.14, "isotope": "17O", "quadrupole_coupling_size_MHz": 5.19, "highest_NQR_line_MHz": 1.55}}}, "ground_state": {"method": "r²SCAN", "program": "dft", "energy_above_hull_meV_per_atom": 0, "magnetic_order": "none"}, "notes_on_the_results": {"notes": ["Where the asymmetry is near 1, Vzz's sign and axis say little."]}, "run_times": {"this_property": ["r²SCAN single point with electric field gradients (34 atoms, 96 k-points): 24 s on 16 vCPUs (AMD EPYC)."]}}